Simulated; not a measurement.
{"formula": "MoS2", "space_group": "P6_3/mmc", "property": "self-trapping of a carrier as a small polaron", "of": {"carrier": "electron"}, "method": {"name": "r²SCAN+rVV10 supercell at one k-point, searched from several distortions in PBEsol, with the carrier's self-interaction avoided by taking its energy from an orbital of the distorted, neutral cell and its forces from a run with a twentieth of it", "program": "VASP 6.6.1, with our DFT code for the permittivities", "known_error": "In 34 cases in oxides and halides, of which only three were free holes, it agreed with measurement on whether a carrier traps itself."}, "notes": ["A starting distortion around a single atom was calculated for Mo, and for no other element."], "caution": "Some of these results are doubtful; see the notes after them.", "structure": {"cell": {"a": 3.176, "c": 12.514}, "sites": [["Mo", "2b", 0, 0, 0.25], ["S", "4f", "1/3", "2/3", 0.1258]], "relaxed_in": "r²SCAN+rVV10", "starting_structure": "a calculated one from the Materials Project"}, "values": {"trapping_energy_eV": 0.0}, "ground_state": {"method": "r²SCAN+rVV10", "program": "our DFT code", "energy_above_hull_meV_per_atom": 5, "magnetic_order": "none"}, "notes_on_the_results": {"notes": ["The perfect crystal gains by a distortion that a defect or a carrier set off in another calculation, so it is probably unstable at 0 K, and these numbers are for the undistorted form.", "The supercell has 54 atoms, and its images lie 9.5 Å apart. In that cell, at one mean-value k-point, away from Γ, VASP relaxed two starting distortions with PBEsol, in which none bound the electron, and then the likeliest of them with r²SCAN+rVV10. In r²SCAN+rVV10, at that k-point, the undistorted cell's lowest empty orbital is 93% on Mo and 7% on S, counting only what lies within spheres about the atoms, which would miss much of it if it is s-like.", "No self-trapped electron was found. From the likeliest starting structure it spread too far to count as localised in both functionals, even when the forces that it exerts on the atoms were artificially increased. So the trapping energy is given as 0. A large polaron, wider than the cell, isn't ruled out.", "The remaining notes are on the crystal's structure and ground state.", "The crystal lies 5 meV per atom above another structure of this formula, a measured one (COD 1531960) in space group P6_3/mmc too but with its atoms arranged differently.", "At its size, the gap in r²SCAN+rVV10 is typically 20 to 40% too narrow, by our tests, and can be under half the real one."]}, "run_times": {"this_property": ["Our DFT code, r²SCAN single point, 2 runs (6 atoms): 3 s (98 k-points) and 3 s (432 k-points) on 4 vCPUs.", "Our DFT code, r²SCAN single point with band energies, 3 runs (6 atoms, 98 k-points): from 3 s (bands at 6 k-points) to 5 s (bands at 10 k-points) on 4 vCPUs, summing to 12 s.", "Our DFT code, r²SCAN DFPT Γ-point phonons, permittivity and Born charges with their ground state (6 atoms, 243 k-points, 243-point k-mesh for the density and further k-points of its own for the field's response): 13 s on 16 vCPUs (AMD EPYC)."]}}